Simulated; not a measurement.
{"formula": "SrCa2Ag", "space_group": "Pnma", "property": "Bader charges", "method": {"name": "r²SCAN, with Bader's analysis of the density", "program": "our DFT code", "known_error": "In our tests on over 100 crystals, our DFT code's and VASP's mean charges of an element differed by 0.01 e in the median, and by about 0.3 e at most, in perchlorates, where our DFT code's match a calculation with all the electrons."}, "notes": ["A Bader charge is not an oxidation state: in a salt it's usually smaller, and in an alloy it also counts how the atoms share the space.", "Our own script averages the atoms' charges, and gives any maximum of the density on a bond between two like atoms of a non-metal or metalloid to those atoms.", "Electrons between the atoms, as in an electride, count as an atom's unless the density has a maximum there."], "caution": "The crystal's structure or ground state is in some doubt; see the notes after the results.", "values": {"mean_charges_e": {"Sr": 1.07, "Ca": 0.88, "Ag": -2.83}, "mean_basin_volumes_Å3": {"Sr": 28.5, "Ca": 26.9, "Ag": 64.9}}, "structure": {"cell": {"a": 8.26, "b": 10.332, "c": 6.898}, "sites": [["Sr", "4c", 0.0326, 0.25, 0.1292], ["Ca", "8d", 0.1732, 0.0629, 0.6524], ["Ag", "4c", 0.3823, 0.25, 0.9208]], "relaxed_in": "r²SCAN", "starting_structure": "a calculated one from the Alexandria database"}, "ground_state": {"method": "r²SCAN", "program": "our DFT code", "energy_above_hull_meV_per_atom": 12, "magnetic_order": "ferromagnetic", "kind_of_order_is_decided_in_this_method": false}, "notes_on_the_results": {"notes": ["The remaining notes are on the crystal's structure and ground state.", "The magnetic order is undecided, since a rougher run with opposed spins, which are slight within the atomic spheres, ended near or below parallel spins and wasn't followed up. DFT often gives a metal weak moments that the real one lacks, so this one's may not be real."]}, "run_times": {"this_property": ["Our DFT code, r²SCAN single point with Bader charges, 2 runs (16 atoms, 144 k-points, spin-polarised): 2.7 to 2.9 min each on 16 vCPUs (AMD EPYC)."]}}